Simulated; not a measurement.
{"formula": "Sr2MnTeO6", "space_group": "I4/m", "property": "magnetic ordering temperature, exchange couplings and magnons", "method": {"name": "r²SCAN linear response, with a classical Monte Carlo", "program": "The DFT code and UppASD 6.0.2", "known_error": "On insulators it came within a fifth of the measured ordering temperature for 10 of 16 in our first test, but within a quarter for only 3 of 11 in a second, where it gave 0.5 to 5 times the measured one."}, "notes": ["The spins are turned slightly, with all the electrons free to relax, and the energy is mapped on E = −Σ J e·e over pairs of unit vectors, so a positive J favours parallel spins.", "The magnons are from linear spin-wave theory without anisotropy.", "The response is on a k-mesh of 72 points, with 212 empty bands and a smearing of 0.05 eV.", "The response leaves out the U with which the crystal was relaxed.", "The Curie–Weiss temperature is much rougher than an ordering temperature, and can have the wrong sign where couplings compete.", "A coupling's neighbours are the number of such pairs that an atom of its first site has, on average.", "With the same couplings, quantum spins S would have mean-field and Curie–Weiss temperatures (S + 1)/S times as large as these classical ones.", "For Cr, Mn, Fe and Ni, r²SCAN's couplings are about 1.1 to 1.7 times too strong (judging by Alaei et al., arXiv:2504.15764). Classical spins order too low, which partly hides that in the temperature.", "The values leave out spin–orbit coupling.", "The remaining notes are on the crystal's structure and ground state.", "In our tests on oxides of divalent Mn or Ni, the gap in r²SCAN with a U was mostly too narrow, by up to 1.8 eV.", "r²SCAN+U can choose the wrong magnetic order, or give one to a crystal that really has none."], "caution": "Some of these results are doubtful; see the notes after them.", "values": {"neel_temperature_K": 53, "mean_field_temperature_K": 103, "curie_weiss_temperature_K": -241, "model_keeps_the_order": true, "magnon_bandwidth_meV": 19, "fastest_magnon_speed_km_per_s": 12, "slowest_magnon_speed_km_per_s": 3.3, "mean_spins_with_what_they_induce_μB": {"Mn": 4.94}, "chief_couplings": [{"pair": "Mn–Mn", "distance_Å": 5.65, "neighbours": 4, "spins": "parallel", "J_meV": -5.31}, {"pair": "Mn–Mn", "distance_Å": 5.71, "neighbours": 8, "spins": "opposed", "J_meV": -5.6}, {"pair": "Mn–Mn", "distance_Å": 7.99, "neighbours": 4, "spins": "parallel", "J_meV": 0.5}, {"pair": "Mn–Mn", "distance_Å": 8.15, "neighbours": 2, "spins": "parallel", "J_meV": 0.71}]}, "structure": {"cell": {"a": 5.651, "c": 8.146}, "sites": [["Sr", "4d", 0, 0.5, 0.25], ["Mn", "2a", 0, 0, 0], ["Te", "2b", 0, 0, 0.5], ["O", "4e", 0, 0, 0.2627], ["O", "8h", 0.2168, 0.3093, 0]], "relaxed_in": "r²SCAN+U (U = 1.7 eV on Mn)", "starting_structure": "a calculated one from the Open Quantum Materials Database"}, "ground_state": {"method": "r²SCAN+U", "program": "dft", "energy_above_hull_meV_per_atom": 0, "magnetic_order": "antiferromagnetic"}, "notes_on_the_results": {"notes": ["In this calculation it is an insulator.", "All of one atom's couplings add up to: Mn +26.5 meV. In such a sum each counts as positive where it favours this order. The model fades them out between 7 and 14 Å, and each sum is of the faded ones, though the chief couplings are given whole. In the model, parallel spins lie 44 meV per spin above this order, with the structure held.", "In the model this order is stable against every small turn, so no spiral, canting or other order lies lower.", "Couplings that oppose this order cancel 45% of those that favour it. The Monte Carlo's figure is sensitive to errors in that share.", "In our tests this response put near neighbours' couplings up to about 4 meV too far in favour of the order that it started from. With couplings as weak as these, that can decide whether the order is stable, and raise its temperature and its magnons' energies and speeds."]}, "run_times": {"this_property": ["r²SCAN single point (20 atoms, 64 k-points, spin-polarised, light settings): 17 s on 4 vCPUs (AMD EPYC).", "r²SCAN single point with exchange couplings (20 atoms, 72 k-points, spin-polarised): 80 s on 16 vCPUs (AMD EPYC).", "UppASD, classical Heisenberg Monte Carlo temperature scan with the model's ground state and spin waves (2 spins and 86 couplings per cell, supercells of some thousands of spins): 28 s on 16 vCPUs (AMD EPYC).", "Together these used 30 vCPU-minutes."]}}